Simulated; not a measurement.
{"material": "amorphous In₆₀Al₄₀ oxide", "family": "amorphous oxide semiconductors", "design": {"base": "In", "second": "Al", "second_percent": 40, "third": null, "third_percent": 0, "fourth": null, "fourth_percent": 0}, "nominal_atomic_percent": {"Al": 16.0, "In": 24.0, "O": 60.0}, "method": "One cell of this glass, which learned potentials quenched from the melt and DFT then relaxed. One cell's values scatter about the glass's. Springs kept the hot anions from pairing. So fast a quench leaves more disorder than a real glass has, and the composition may really crystallise or unmix. VASP then calculated the cells in r²SCAN+rVV10 at one k-point, without spin. A cell counts as relaxed if no force is over 0.15 eV/Å. A learned potential proposes how the ions follow a strain or a field, and directions in which it slides are pinned. That can leave one cell's modulus a fifth too high. The moduli are Voigt's averages, an upper bound. Neighbours are counted within 1.32 times the cation's usual distance to its three nearest anions, and their means are over the cations. The mean bond length averages each kind of bond's median. The formation energy is from the elements' crystals and molecules, whose runs had their own cutoff and k-meshes, with no correction. The electrons' responses are plain r²SCAN's. The spectrum is of independent electrons on a finer mesh, with the empty bands raised by HSE06's shift. Tauc's line is fitted where α is 30,000 to 200,000 per cm, and no gap is given where it ends well below the cells' lowest transitions. The index is at 633 nm, from ε∞ in a finite field, with that spectrum's dispersion.", "check_against_measurements": {"summary": "Against measurements on dense films and bulk glasses of oxides and oxynitrides, this method's mean error, and its root-mean-square error in a change, were: density 1% low and 5% (45 cases); Young's modulus 18% low and 21% (29 cases); index 1% high and 3% (34 cases); dielectric constant κ 3% low and 37% (76 cases); Tauc gap 13% low and 23% (31 cases, and 1 with no value). Over amorphous materials of all sorts, they were 1% high and 2% for 50 bond lengths, and 1% high and 13% for 53 coordination numbers. No formation energy or thermal conductivity was compared.", "properties": {"density": {"bar": "met", "least_change_taken_as_resolved": "12%"}, "Young's modulus": {"bar": "missed, with an error in a change of 21% (23% among films), against a bar of 11% and 64% for predicting no change", "least_change_taken_as_resolved": "26%"}, "refractive index": {"bar": "missed, with an error in a change of 4.1% among films, against a bar of 3.5% and 19% for predicting no change", "least_change_taken_as_resolved": "7%"}, "dielectric constant κ": {"bar": "missed, with an error in a change of 37% (45% among films), against a bar of 15% and 90% for predicting no change", "least_change_taken_as_resolved": "57%"}, "mean bond length": {"bar": "missed, with an error in a change of 2.7% among films, against a bar of 2% and 22% for predicting no change", "least_change_taken_as_resolved": "4%"}, "mean coordination number": {"bar": "missed, with an error in a change of 13% (15% among films), against a bar of 10% and 69% for predicting no change", "least_change_taken_as_resolved": "17%"}}}, "atoms_in_the_cell": {"Al": 16, "In": 24, "O": 60}, "density_g_per_cm3": 5.493, "youngs_modulus_gpa": 112.795, "mean_coordination": 5.025, "mean_bond_length_angstrom": 2.025, "formation_energy_ev_per_atom": -2.341, "bulk_modulus_gpa": 92.209, "shear_modulus_gpa": 43.513, "failures": [], "structure_from_the_learned_potential": {"cubic_cell_side_angstrom": 10.814, "positions_angstrom": {"Al": [[8.92, 2.088, 0.303], [2.024, 8.059, 5.696], [4.925, 5.221, 1.287], [6.113, 3.334, 9.878], [2.87, 5.112, 6.317], [10.422, 7.277, 1.708], [8.994, 10.199, 1.364], [2.005, 5.267, 2.576], [6.624, 0.185, 10.08], [5.308, 2.246, 4.709], [10.469, 9.018, 4.027], [9.38, 10.208, 9.045], [3.283, 2.724, 2.358], [2.492, 8.297, 2.39], [1.654, 9.045, 10.677], [9.705, 1.651, 6.352]], "In": [[8.546, 4.998, 7.65], [8.09, 8.104, 6.553], [7.486, 10.275, 4.367], [8.606, 3.012, 3.901], [10.265, 4.875, 0.027], [3.574, 10.521, 4.565], [4.719, 7.095, 4.166], [10.628, 5.801, 4.892], [0.506, 2.838, 8.432], [3.591, 0.795, 10.48], [4.703, 9.487, 7.398], [5.441, 5.806, 7.544], [5.829, 9.275, 1.983], [0.794, 0.651, 2.097], [6.945, 0.909, 7.033], [3.731, 2.305, 7.59], [1.654, 10.61, 7.912], [6.383, 2.198, 1.824], [4.667, 8.163, 10.217], [8.171, 7.524, 10.377], [2.593, 5.735, 9.774], [7.759, 6.37, 2.975], [1.542, 2.53, 4.657], [0.021, 7.572, 8.21]], "O": [[3.755, 8.502, 5.677], [3.408, 4.421, 1.842], [4.381, 1.697, 1.491], [8.143, 10.209, 10.351], [10.317, 2.261, 4.72], [1.094, 8.866, 6.918], [3.528, 5.137, 7.996], [1.55, 2.577, 2.237], [6.709, 4.398, 8.625], [4.402, 6.006, 10.614], [8.762, 5.038, 4.245], [6.417, 7.815, 0.552], [0.742, 5.791, 1.433], [9.737, 3.089, 9.994], [1.406, 7.447, 9.707], [9.621, 3.338, 7.127], [1.285, 4.62, 4.044], [9.302, 8.511, 0.988], [8.142, 1.317, 5.39], [1.806, 0.529, 4.008], [10.007, 10.281, 2.903], [1.006, 4.57, 9.427], [2.205, 1.624, 8.979], [3.712, 2.63, 4.08], [0.261, 9.808, 9.422], [6.634, 9.656, 6.29], [9.197, 9.285, 5.234], [5.723, 5.951, 2.673], [2.297, 3.427, 6.46], [7.183, 1.872, 10.444], [7.201, 6.253, 6.584], [5.422, 7.768, 8.35], [5.517, 2.41, 6.455], [5.511, 0.5, 4.316], [4.023, 9.093, 3.043], [8.959, 6.085, 1.238], [9.813, 6.564, 6.658], [8.922, 0.656, 7.867], [2.874, 6.714, 3.081], [7.411, 10.711, 2.211], [0.921, 8.485, 1.537], [3.465, 0.297, 6.661], [8.881, 8.571, 8.464], [4.421, 5.608, 5.604], [6.023, 3.999, 0.68], [8.456, 2.774, 1.832], [9.928, 0.741, 0.686], [3.15, 8.299, 0.703], [1.678, 6.375, 6.06], [4.683, 2.439, 9.45], [3.243, 9.702, 9.154], [5.864, 0.108, 8.539], [6.725, 8.202, 3.684], [2.012, 10.687, 0.629], [1.41, 8.672, 4.16], [5.316, 10.318, 0.208], [6.502, 3.023, 3.715], [9.32, 6.097, 9.336], [10.008, 7.347, 3.466], [0.514, 1.278, 6.956]]}}, "structure_relaxed_by_dft": {"cubic_cell_side_angstrom": 10.783, "positions_angstrom": {"Al": [[8.899, 2.074, 0.269], [2.016, 8.038, 5.682], [4.939, 5.195, 1.298], [6.106, 3.315, 9.874], [2.852, 5.113, 6.364], [10.4, 7.254, 1.687], [8.961, 10.166, 1.341], [1.992, 5.243, 2.562], [6.594, 0.166, 10.047], [5.288, 2.277, 4.692], [10.445, 9.006, 4.008], [9.357, 10.179, 9.005], [3.265, 2.715, 2.344], [2.478, 8.271, 2.402], [1.668, 9.019, 10.639], [9.68, 1.638, 6.304]], "In": [[8.52, 4.975, 7.608], [8.051, 8.073, 6.513], [7.485, 10.264, 4.352], [8.589, 3.027, 3.873], [10.211, 4.84, 0.019], [3.573, 10.495, 4.553], [4.698, 7.046, 4.187], [10.588, 5.779, 4.875], [0.518, 2.848, 8.367], [3.576, 0.801, 10.457], [4.696, 9.449, 7.384], [5.425, 5.776, 7.569], [5.804, 9.252, 1.999], [0.78, 0.663, 2.082], [6.918, 0.925, 7.016], [3.722, 2.307, 7.583], [1.643, 10.58, 7.889], [6.38, 2.133, 1.845], [4.668, 8.129, 10.206], [8.136, 7.512, 10.317], [2.571, 5.709, 9.853], [7.746, 6.386, 2.956], [1.53, 2.524, 4.681], [0.023, 7.521, 8.181]], "O": [[3.749, 8.46, 5.682], [3.404, 4.414, 1.823], [4.368, 1.673, 1.504], [8.109, 10.152, 10.305], [10.285, 2.217, 4.654], [1.08, 8.84, 6.896], [3.5, 5.159, 8.035], [1.539, 2.585, 2.171], [6.708, 4.377, 8.623], [4.434, 5.975, 10.584], [8.723, 5.044, 4.229], [6.412, 7.783, 0.585], [0.771, 5.785, 1.383], [9.684, 3.073, 9.904], [1.407, 7.424, 9.679], [9.618, 3.343, 7.042], [1.243, 4.584, 4.01], [9.261, 8.475, 0.982], [8.109, 1.322, 5.366], [1.822, 0.554, 3.974], [9.959, 10.259, 2.884], [0.994, 4.561, 9.404], [2.188, 1.622, 8.956], [3.688, 2.666, 4.072], [0.262, 9.776, 9.397], [6.61, 9.645, 6.266], [9.187, 9.268, 5.229], [5.707, 5.946, 2.687], [2.254, 3.438, 6.492], [7.159, 1.844, 10.411], [7.153, 6.226, 6.556], [5.464, 7.752, 8.351], [5.495, 2.429, 6.44], [5.499, 0.531, 4.276], [4.016, 9.051, 3.057], [8.952, 6.053, 1.238], [9.772, 6.541, 6.628], [8.902, 0.667, 7.836], [2.845, 6.685, 3.104], [7.382, 10.705, 2.186], [0.916, 8.474, 1.535], [3.46, 0.298, 6.645], [8.857, 8.548, 8.417], [4.399, 5.571, 5.629], [6.025, 3.957, 0.713], [8.459, 2.754, 1.809], [9.904, 0.721, 0.642], [3.144, 8.239, 0.717], [1.66, 6.357, 6.046], [4.66, 2.447, 9.445], [3.215, 9.649, 9.143], [5.821, 0.12, 8.514], [6.737, 8.201, 3.693], [2.015, 10.652, 0.633], [1.419, 8.671, 4.146], [5.293, 10.274, 0.213], [6.489, 3.044, 3.699], [9.287, 6.072, 9.298], [9.995, 7.333, 3.449], [0.526, 1.267, 6.89]]}}, "run_times": ["melt and quench on the learned potential PET-MAD-S 1.6, 6 runs (100 atoms): 2,269 to 4,224 s each on 16 vCPUs (AMD EPYC, Intel Xeon).", "r²SCAN+rVV10 relaxation in VASP, 6 runs (100 atoms): 556 to 1,866 s each on 16 vCPUs (AMD EPYC, Intel Xeon).", "r²SCAN response to a field in VASP, 4 runs (100 atoms): 1,176 to 2,407 s each on 16 vCPUs (AMD EPYC, Intel Xeon).", "r²SCAN+rVV10 force constants in VASP, 4 runs (100 atoms): 546 to 1,045 s each on 16 vCPUs (AMD EPYC, Intel Xeon).", "r²SCAN+rVV10 elastic constants in VASP, 6 runs (100 atoms): 1,019 to 1,671 s each on 16 vCPUs (AMD EPYC).", "HSE06 levels in VASP, 4 runs (100 atoms): 154 to 188 s each on 16 vCPUs (AMD EPYC, Intel Xeon).", "r²SCAN optical spectrum in VASP, 4 runs (100 atoms): 939 to 2,953 s each on 16 vCPUs (AMD EPYC, Intel Xeon)."]}